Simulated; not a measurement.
{"formula": "TiW7", "space_group": "Im-3m", "property": "electron–phonon coupling and superconductivity", "method": {"name": "Harmonic phonons and their coupling to the electrons by linear response in PBEsol, with spin–orbit coupling, and then the isotropic Eliashberg equations, with an assumed μ* of 0.13, the conventional value (arXiv:cond-mat/9604124), which we take at the phonons' root mean square energy", "program": "dft", "known_error": "In our tests on 11 heavy superconductors it gave 0.4 to 3.4 times the measured transition temperatures, and typically 0.8 times."}, "notes": ["The mesh of phonons stands for a supercell 16 Å wide. The electrons' smearing of 0.4 eV, with which the phonons were calculated, can hide a weak charge-density wave.", "A transition temperature of zero means that none was found down to 0.1 K.", "It's in PBEsol since the DFT code's linear response in r²SCAN doesn't take spin–orbit coupling."], "caution": "Some of these results are doubtful; see the notes after them.", "structure": {"cell": {"a": 6.325}, "sites": [["Ti", "2a", 0, 0, 0], ["W", "6b", 0, 0.5, 0.5], ["W", "8c", 0.25, 0.25, 0.25]], "relaxed_in": "r²SCAN", "starting_structure": "an ordered model of a disordered alloy, made by putting other elements into a structure from the Materials Project or the Crystallography Open Database and relaxing it with the learned potential PET-OMat"}, "values": {"electron_phonon_coupling_lambda": 0.17, "lambda_by_the_element_that_moves": {"Ti": 0.02, "W": 0.15}, "three_lowest_branches_share_of_lambda_percent": 14, "most_strongly_coupled_share_of_the_zone_that_gives_half_of_lambda_percent": 37, "superconducting_temperature_K": 0.0, "superconducting_temperature_at_other_mu_star_K": {"0.10": 0, "0.16": 0}, "superconducting_temperature_anisotropic_K": 0.0, "sommerfeld_coefficient_with_phonon_enhancement_mJ_per_K2_per_mol_of_formula_units": 7.9, "states_of_both_spins_at_fermi_level_per_eV_per_atom": 0.36, "plasma_energy_eV": 5.5, "root_mean_square_fermi_speed_1e6_m_per_s": 0.71, "coupling_weighted_logarithmic_mean_phonon_energy_meV": 20, "coupling_weighted_root_mean_square_phonon_energy_meV": 22, "lambda_times_mean_square_phonon_energy_meV2": 85, "phonon_energy_below_which_half_of_lambda_lies_meV": 20, "highest_phonon_energy_meV": 39}, "ground_state": {"method": "r²SCAN", "program": "dft", "energy_above_hull_meV_per_atom": 7, "magnetic_order": "none"}, "notes_on_the_results": {"notes": ["The values aren't for the structure given, but for the one to which it relaxes again in PBEsol without spin–orbit coupling, where its volume is 1.4% smaller.", "With an eighth of the points on the mesh for the Fermi surface, λ comes out 6% lower. That is usually mostly the coarser mesh's own error, and no error bar. The full mesh's density of states is within 3% of the converged one. The phonons' own mesh wasn't refined. The phonons were calculated directly at none of the wavevectors that would double the primitive cell, so an instability there could be missed.", "The remaining notes are on the crystal's structure and ground state.", "The crystal lies 7 meV per atom above another structure of this formula, one from OQMD in space group P4/mmm."]}, "run_times": {"this_property": ["PBEsol single point, 2 runs (8 atoms): 5 s (5×5×5 k-mesh) and 6 s (9×9×9 k-mesh) on 4 vCPUs (AMD EPYC).", "PBEsol relaxation (8 atoms, 7×7×7 k-mesh, 4 steps): 6 s on 4 vCPUs (AMD EPYC).", "PBEsol+SOC DFPT electron–phonon coupling with its ground state, Boltzmann resistivity and Eliashberg equations (8 atoms, 6×6×6 k-mesh, 3×3×3 q-mesh, 16×16×16 fine k- and q-mesh): 16 h on 60 vCPUs (Intel Xeon).", "Together these used 956 vCPU-hours."]}}